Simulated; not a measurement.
{"formula": "PdCrO2", "space_group": "R-3m", "property": "a calculation that gave no result", "of": {"calculation": "a search for hops corrected by DFT", "settings": {"ion": "O", "by": "vacancy", "directions": 3}}, "method": {"name": "a search for hops corrected by DFT, for the crystal as relaxed in r²SCAN+U (U = 1 eV on Cr)", "program": "UPET 0.3.1, and the DFT code"}, "notes": ["The remaining notes are on the crystal's structure and ground state.", "A non-collinear magnetic order, of which none was calculated, may be lower.", "r²SCAN+U can choose the wrong magnetic order, or give one to a crystal that really has none."], "caution": "The crystal's structure or ground state is in some doubt; see the notes after the results.", "structure": {"cell": {"a": 2.929, "c": 18.145}, "sites": [["Pd", "3a", 0, 0, 0], ["Cr", "3b", 0, 0, 0.5], ["O", "6c", 0, 0, 0.1106]], "relaxed_in": "r²SCAN+U (U = 1 eV on Cr)", "starting_structure": "a calculated one from the Materials Project"}, "ground_state": {"method": "r²SCAN+U", "program": "dft", "energy_above_hull_meV_per_atom": 0, "magnetic_order": "antiferromagnetic"}, "notes_on_the_results": {"notes": ["No barrier is given for O by vacancies in all three directions, since two of the vacancy's supercells ended in different magnetic states, with net moments of 0.0 and 1.6 μB. The search ran in the learned potential PET-OMat, in a supercell of 64 atoms that repeats every 9.1 Å, with the crystal's lattice held. The vacancy is neutral, since the crystal is a metal. Energies are counted from the vacancy's lowest form, and the potential's values, with the same correction for the cell's size, are in brackets. Those values and all of the potential's other figures below come from structures that the potential relaxed and DFT didn't. The hops calculated in r²SCAN+U are one of 2.64 Å, with its saddle at 3.66 eV (3.71); one of 4.02 Å along c, at 4.66 eV (3.84); one of 4.97 Å, at 5.04 eV (4.50). The potential's own energies, on structures that it relaxed and DFT didn't, give 3.84 eV. Taken as they stand, DFT's give a path in all three directions at 4.66 eV, which includes −0.08 eV for the cell's size, from structures that the potential relaxed and DFT didn't. That figure fails a check, so it may be far off, and doesn't count as a value. In the supercell the potential has 2.99 eV for the saddle that limits its own easiest path, and on the same structures, with no atom moved, a second potential, MACE-MPA-0, has 2.37 eV.", "The remaining notes are on the crystal's structure and ground state.", "In its magnetic order, a distortion strains the crystal by up to 0.4% and shifts atoms by up to 0.02 Å, which is averaged out in the structure that is given.", "The crystal comes out as a metal with its U, which suits insulators: a U favours moments, and an order of charges or orbitals that would open a gap can be missed."]}, "run_times": {"this_calculation": ["The learned potential PET-OMat, relaxations and nudged elastic bands for a vacancy's hops, then single points of the smaller cell in MACE-MPA-0 (63 atoms, at least 4 paths, minima and saddles relaxed again with 255 atoms): 14 min on 16 vCPUs (AMD EPYC).", "The learned potential PET-OMat, finite-difference Hessian to precondition DFT's steps, 4 runs (63 atoms): 39 to 51 s each on 4 vCPUs (AMD EPYC), summing to 2.9 min.", "r²SCAN+U single point, 14 runs (63 atoms, 80 k-points, spin-polarised): 4.7 to 7.9 min each on 16 vCPUs (AMD EPYC), summing to 85 min.", "Together these used 27 vCPU-hours."]}}